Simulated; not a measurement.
{"formula": "FrCuF4", "space_group": "P4/mbm", "property": "spin–orbit splittings at the band edges", "method": {"name": "r²SCAN with spin–orbit coupling", "program": "dft", "known_error": "In our tests on 11 semiconductors with no atom heavier than tellurium, r²SCAN's split-off energies were typically 5% under the measured ones (in Carrier and Wei, arXiv:cond-mat/0403409), while its gaps are usually too narrow, and its spin splittings have had only one test against measurement (Sakano et al., arXiv:1205.3005)."}, "notes": ["The bands, and so the gap, were made self-consistent with spin–orbit coupling, with no atom moved.", "The crystal has an inversion, which with time reversal keeps every level twofold, so no band's spins are split.", "Coordinates of k are in the reciprocal axes of the conventional cell.", "The remaining notes are on the crystal's structure and ground state.", "Nearly all the compounds of Fr from which the hull is built are copies of like elements' compounds, so a missing competing phase is likelier than usual.", "In our tests on oxides and fluorides of Cu or Ag that is beyond divalent, the gap in r²SCAN was typically 45 to 65% narrower than HSE06's, which may itself be too wide."], "values": {"r²SCAN_gap_without_the_coupling_eV": 1.53, "r²SCAN_gap_with_the_coupling_eV": 1.52, "valence_top_at": "near k = (0.29, 0, 0.5)", "conduction_bottom_at": "near k = (0.23, 0.23, 0)", "valence_spin_splitting_meV": 0, "valence_spin_splitting_coefficient_α_eV_Å": 0, "conduction_spin_splitting_meV": 0, "conduction_spin_splitting_coefficient_α_eV_Å": 0}, "structure": {"cell": {"a": 5.857, "c": 6.073}, "sites": [["Fr", "2a", 0, 0, 0], ["Cu", "2c", 0, 0.5, 0.5], ["F", "4f", 0, 0.5, 0.2103], ["F", "4h", 0.2141, 0.7141, 0.5]], "relaxed_in": "r²SCAN", "starting_structure": "a guess, made by putting other elements into another crystal's structure, with its cell estimated from like compounds, by learned potentials and a fit to DFT's volumes"}, "ground_state": {"method": "r²SCAN", "program": "dft", "energy_above_hull_meV_per_atom": 0, "magnetic_order": "none"}, "notes_on_the_results": {"notes": ["Without the coupling, neither edge is a threefold level that lies clear of the other bands, so no split-off energy is given.", "The remaining notes are on the crystal's structure and ground state.", "The crystal's relaxation began in space group P2_1/c with 12 atoms in the primitive cell, and ended within 0.03 Å of the higher symmetry of space group P4/mbm."]}, "run_times": {"this_property": ["r²SCAN+SOC single point with band energies (12 atoms, 48 k-points, with a search for the band edges over many further k-points): 7.8 min on 16 vCPUs (Intel Xeon)."]}}